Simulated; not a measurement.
{"formula": "La2MnC4", "space_group": "Ibam", "property": "relaxed structure and formation energy", "method": {"name": "r²SCAN", "program": "dft", "known_error": "On magnetic metals in our tests, it missed measured formation enthalpies by 0.08 eV per atom and volumes by 2% on average. Its competing phases and elements may have used any of our builds. Put on one zero, their energies agreed within 0.13 meV per atom in nine of ten, but about one magnetic run in fifty ended in another state."}, "notes": ["A learned potential took the relaxation's first steps, and DFT finished it. No distortion of lower symmetry was looked for, except any that an order of spins or orbitals brings, so the crystal may be unstable against one.", "The hull is built from a list of measured and predicted phases of these elements, in the same method. Most of those were relaxed by a learned potential and then loosely by DFT, which in a few left the potential's cell as it was.", "In our tests the cohesive energies of 22 transition metals missed by 0.4 eV per atom on average, and a compound carries its elements' errors in proportion.", "The states at the Fermi level are averaged over about 0.1 eV.", "A label such as C1 counts that element's sites, in the structure's order.", "Our list of phases has no other structure of this formula, so none was compared.", "r²SCAN can give a metal moments that are too large, or that the real one lacks, and can choose the wrong order."], "values": {"formation_energy_eV_per_atom": -0.257, "energy_above_hull_meV_per_atom": 66, "cohesive_energy_eV_per_atom": 6.19, "band_gap_eV": 0.0, "states_at_fermi_level_per_eV_per_atom": 0.39, "unenhanced_sommerfeld_coefficient_mJ_per_K2_per_mol_of_atoms": 0.92, "density_g_per_cm3": 5.73, "volume_Å3_per_atom": 15.75, "magnetic_order": "antiferromagnetic", "kind_of_order_is_decided_in_this_method": true, "net_moment_μB_per_formula_unit": 0.0, "dimensions_of_bonding": 3, "is_polar": false, "nearest_neighbours_Å": {"C–C": 1.35, "Mn–C": 2.07, "La–C": 2.56}, "neighbours": {"La": "9 C at 2.56 to 3.09 Å, 2 Mn at 3.33 Å and 5 La (2 at 3.71, 2 at 3.73 and 1 at 3.96 Å)", "Mn": "4 C at 2.07 Å, 2 Mn at 2.72 Å and 4 La at 3.33 Å", "C1": "1 C at 1.35 Å, 2 Mn at 2.07 Å and 2 La at 2.70 and 2.85 Å", "C2": "1 C at 1.35 Å and 5 La at 2.56 to 2.81 Å"}, "lowest_mixture_of_other_formulas": [{"formula": "La11Mn3C18", "space_group": "R-3", "share_of_atoms": 0.748, "formation_energy_eV_per_atom": -0.378, "structure_is_from": "the Materials Project"}, {"formula": "LaC4", "space_group": "C2/m", "share_of_atoms": 0.143, "formation_energy_eV_per_atom": -0.221, "structure_is_from": "our own calculations"}, {"formula": "Mn2C", "space_group": "Pnnm", "share_of_atoms": 0.109, "formation_energy_eV_per_atom": -0.077, "structure_is_by_analogy": true}], "energy_above_that_mixture_meV_per_atom": 66}, "structure": {"cell": {"a": 7.779, "b": 10.439, "c": 5.432}, "sites": [["La", "8j", 0.1624, 0.3539, 0], ["Mn", "4a", 0, 0, 0.25], ["C", "8j", 0.1698, 0.0808, 0], ["C", "8j", 0.1644, 0.6179, 0]], "relaxed_in": "r²SCAN", "before_relaxation": {"source": "a calculated one from the Open Quantum Materials Database", "space_group": "Ibam", "cell": {"a": 7.721, "b": 10.43, "c": 5.249}, "sites": [["La", "8j", 0.1628, 0.3544, 0], ["Mn", "4a", 0, 0, 0.25], ["C", "8j", 0.163, 0.0763, 0], ["C", "8j", 0.1691, 0.6182, 0]]}}, "notes_on_the_results": {"notes": ["Through its 9 C, La shares faces with 4 La, edges with 7 La and 2 Mn, and corners with 2 La and 4 Mn. Through its 4 C, Mn shares edges with 4 La and 2 Mn, and corners with 8 La.", "The formation energy is relative to double hcp La, antiferromagnetic δ-Mn (lower in r²SCAN than its usual form) and graphite.", "The relaxed crystal is itself among the listed phases, one built by analogy."]}, "run_times": {"relaxation_and_ground_state": ["The learned potential PET-OMat, first guess at the structure, which DFT may not use (14 atoms): 7 s on 4 vCPUs (Intel Xeon).", "r²SCAN single point, 2 runs (14 atoms): 17 s (45 k-points, spin-polarised) and 32 s (240 k-points, light settings) on 4 vCPUs (Intel Xeon).", "r²SCAN single point, 26 runs (spin-polarised): from 9 s (14 atoms, 240 k-points, light settings) to 1.7 min (28 atoms, 128 k-points, light settings) on 16 vCPUs, summing to 12 min.", "r²SCAN relaxation, 6 runs (spin-polarised): from 21 s (14 atoms, 192 k-points, 6 steps) to 66 s (28 atoms, 96 k-points, 7 steps) on 16 vCPUs, summing to 4.1 min.", "r²SCAN single point with band energies (14 atoms, 540 k-points, bands at 188 k-points, spin-polarised): 1.7 min on 16 vCPUs (Intel Xeon).", "Together these used 4.9 vCPU-hours."]}}